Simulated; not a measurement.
{"formula": "CsCrP2O2Se5", "space_group": "P1", "property": "magnetic ordering temperature, exchange couplings and magnons", "method": {"name": "r²SCAN+rVV10 fit to collinear orders' energies, with a classical Monte Carlo", "program": "The DFT code and UppASD 6.0.2", "known_error": "On insulators in our tests, it came within a quarter of the measured ordering temperature for 8 of 17, and was mostly too high."}, "notes": ["These values belong to the calculated collinear order, which may well not be the real one, and another order would have others.", "The couplings are from the energies of collinear orders, with the relaxed crystal held. 13 runs were made, in cells of up to 44 atoms. The k-meshes have 12 to 24 points.", "The Curie–Weiss temperature is much rougher than an ordering temperature, and can have the wrong sign where couplings compete.", "A coupling's neighbours are the number of such pairs that an atom of its first site has, on average.", "With the same couplings, quantum spins S would have mean-field and Curie–Weiss temperatures (S + 1)/S times as large as these classical ones.", "For Cr, Mn, Fe and Ni, r²SCAN's couplings are about 1.2 to 2.2 times too strong (judging by Alaei et al., arXiv:2504.15764). Classical spins order too low, which partly hides that in the temperature.", "The remaining notes are on the crystal's structure and ground state.", "Without a U, the gap in r²SCAN+rVV10 of a compound with moments on an open d shell can be several times too narrow.", "r²SCAN+rVV10 can choose the wrong magnetic order, or give one to a crystal that really has none."], "caution": "Some of these results are doubtful; see the notes after them.", "values": {"neel_temperature_K": null, "mean_field_temperature_K": null, "curie_weiss_temperature_K": 18, "model_keeps_the_order": null, "magnon_bandwidth_meV": null, "mean_spins_with_what_they_induce_μB": {"Cr": 3.0}, "chief_couplings": [{"pair": "Cr–Cr", "distance_Å": 5.8, "neighbours": 2, "spins": "parallel", "J_meV": -0.3}, {"pair": "Cr–Cr", "distance_Å": 6.36, "neighbours": 2, "spins": "parallel", "J_meV": 0.27}, {"pair": "Cr–Cr", "distance_Å": 7.01, "neighbours": 2, "spins": "parallel", "J_meV": 2.36}, {"pair": "Cr–Cr", "distance_Å": 8.79, "neighbours": 2, "spins": "opposed", "J_meV": -0.02}]}, "structure": {"cell": {"a": 5.801, "b": 6.361, "c": 8.053, "alpha": 82.52, "beta": 76.91, "gamma": 70.28}, "sites": [["Cs", "1a", 0, 0, 0], ["Cr", "1a", 0.6732, 0.1942, 0.5546], ["P", "1a", 0.3878, 0.0876, 0.2719], ["P", "1a", 0.8583, 0.5282, 0.6638], ["O", "1a", 0.5852, 0.1206, 0.3594], ["O", "1a", 0.7441, 0.3415, 0.7416], ["Se", "1a", 0.1168, 0.9574, 0.4656], ["Se", "1a", 0.1357, 0.4365, 0.1929], ["Se", "1a", 0.2361, 0.4532, 0.7059], ["Se", "1a", 0.6215, 0.8562, 0.7624], ["Se", "1a", 0.7605, 0.5484, 0.3956]], "relaxed_in": "r²SCAN+rVV10", "starting_structure": "a calculated one from the Open Quantum Materials Database"}, "ground_state": {"method": "r²SCAN+rVV10", "program": "dft", "energy_above_hull_meV_per_atom": 196, "magnetic_order": "antiferromagnetic", "kind_of_order_is_decided_in_this_method": false}, "notes_on_the_results": {"notes": ["They are fitted to E = −Σ J e·e over pairs of unit vectors, so a positive J favours parallel spins. There are 5 couplings, out to 8.8 Å, which take in those of longer bonds. Of the couplings, 1 is too small to tell from none, and taken as none. The fit misses the energies by 0.03 meV per spin, where those energies span 5.4 meV per spin.", "All of one atom's couplings add up to: Cr +4.71 meV. In such a sum each counts as positive where it favours this order. In the model, parallel spins lie 0.05 meV per spin above this order, with the structure held.", "Cooled in UppASD, the model ends in another collinear order, 0.06 meV per spin below this order. That gain is 2.3% of the cooled state's energy. In that state the Cr–Cr pairs at 5.80 Å that are parallel in this order have a mean cosine of −1.00, and the Cr–Cr pairs at 6.36 Å that are parallel in this order have a mean cosine of −1.00. The gain is under twice what the fit misses its own energies by, so it doesn't show which state is really lower.", "In a classical Monte Carlo (UppASD) the cooled state orders at 2.7 K, against 19 K in mean field. Since that state isn't the collinear order that was calculated, neither of its temperatures is given as a value. In two directions or three the order has next to no stiffness against a slow twist, since its couplings are weak there, or cancel. The Monte Carlo's figure then rests on what little holds the order together, and on the shape of the sample that was simulated, so it isn't given as a value. Whether and where the real crystal orders would also depend on quantum fluctuations and on the anisotropy, which is left out.", "The remaining notes are on the crystal's structure and ground state.", "The crystal's relaxation began in space group C2 with 11 atoms in the primitive cell, and didn't keep that symmetry.", "The magnetic order is undecided, since the orders that were compared may have ended in different structures or states.", "Against the structure on which the magnetic orders were first compared, the lowest one's relaxation strains the crystal by up to 15.5% and shifts atoms by up to 1.10 Å.", "Relaxed from the crystal's structure, a start with parallel spins ends as low or lower, so the magnetic order is in doubt."]}, "run_times": {"this_property": ["r²SCAN+rVV10 single point, 13 runs (spin-polarised): from 21 s (22 atoms, 24 k-points) to 53 s (44 atoms, 12 k-points) on 16 vCPUs (Intel Xeon), summing to 7.4 min.", "UppASD, classical Heisenberg Monte Carlo temperature scan with the model's ground state (2 spins and 8 couplings per cell, supercells of some thousands of spins): 28 s on 16 vCPUs (AMD EPYC).", "Together these used 2.1 vCPU-hours."]}}